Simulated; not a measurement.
{"formula": "K5PaTe5", "space_group": "C2/m", "property": "orbital make-up of the electronic states", "method": {"name": "r²SCAN+rVV10, with Löwdin's projections of the states", "program": "our DFT code", "known_error": "In our tests on 61 crystals, our DFT code and VASP agreed within 0.05 eV on a centre and 1 point on a share nine times in ten, but another choice of orbitals often changes a share by 10 to 60% of itself, and typically moves a centre by 0.1 eV, or by 0.3 for an early metal's d and 0.7 for a metal's p."}, "notes": ["Our DFT code projects the states on free atoms' orbitals, made orthogonal by Löwdin's method, and our own script averages over energy, so counts and shares are approximate.", "A shell's centre is the mean energy of the middle 80% of its filled states, over all its element's atoms, and its marks are the means around their 10% and 90% points. Its count includes its share of the bonds, so a formally empty shell has one too.", "Energies are from the valence-band top, and states are counted down to −12 eV, or −17 for K 3p, Pa 6d, Te 5s and Te 5p. A shell may have gaps between its marks, so its centre is a mean and needn't be a level. Weight in a distant band can pull a mark far out, and the centre too.", "In reality the 5f states of Pa are much changed by spin–orbit coupling and by correlation, which are left out, so their figures are only a rough guide.", "The shares of the highest filled and the lowest empty state are means over any states that are degenerate with them. Those within 0.3 eV can differ, since a flatter band nearby can outweigh that state.", "The rest of the states lies in shells that aren't named, such as most elements' outer s, or in no orbital, as between the atoms. Most metals' empty p shells aren't projected on, so their neighbours' counts and shares take in part of that weight.", "The d shell of Pa is wide enough to take in part of the neighbours' states, so its weight in the filled states can be too high.", "These states are calculated without spin–orbit coupling, which would split Te 5p.", "The remaining notes are on the crystal's structure and ground state.", "Few compounds of Pa have been made, so a missing competing phase is likelier than usual.", "The gap in r²SCAN+rVV10 is typically 20 to 30% too narrow, by our tests.", "With spin–orbit coupling a gap in r²SCAN+rVV10 is usually too narrow, so it needn't be nearer the real one than the gap without."], "structure": {"cell": {"a": 15.93, "b": 6.517, "c": 9.455, "beta": 109.07}, "sites": [["K", "2a", 0, 0, 0], ["K", "4i", 0.3032, 0, 0.1813], ["K", "4i", 0.3244, 0, 0.6545], ["Pa", "2c", 0, 0, 0.5], ["Te", "2d", 0, 0.5, 0.5], ["Te", "4i", 0.1369, 0, 0.3494], ["Te", "4i", 0.1445, 0, 0.8001]], "relaxed_in": "r²SCAN+rVV10", "starting_structure": "a calculated one from the Alexandria database"}, "values": {"filled_shells": {"K 3p": {"electrons_per_atom": 6.0, "centre_eV": -13.55, "lower_mark_eV": -13.7, "upper_mark_eV": -13.4}, "Pa 6d": {"electrons_per_atom": 2.8, "centre_eV": null, "lower_mark_eV": null, "upper_mark_eV": -1.1}, "Pa 5f": {"electrons_per_atom": 1.7, "centre_eV": -0.62, "lower_mark_eV": -1.1, "upper_mark_eV": -0.3}, "Te 5s": {"electrons_per_atom": 1.7, "centre_eV": -9.48, "lower_mark_eV": -9.9, "upper_mark_eV": -9.3}, "Te 5p": {"electrons_per_atom": 4.8, "centre_eV": -1.03, "lower_mark_eV": -2.0, "upper_mark_eV": -0.2}}, "shares_within_0.3_eV_of_the_valence_band_top_percent": {"Te 5p": 94, "Pa 5f": 3, "the rest": 3}, "shares_within_0.3_eV_of_the_conduction_band_bottom_percent": {"Pa 5f": 92, "Te 5p": 5, "Pa 6d": 1, "the rest": 2}, "shares_of_the_highest_filled_state_percent": {"Te 5p": 96, "Pa 6d": 1, "the rest": 3}, "shares_of_the_lowest_empty_state_percent": {"Pa 5f": 99, "the rest": 1}}, "ground_state": {"method": "r²SCAN+rVV10", "program": "our DFT code", "energy_above_hull_meV_per_atom": 56, "magnetic_order": "none"}, "notes_on_the_results": {"notes": ["Part of Pa 6d lies far down, among the s bands, which pull its lower mark down to −9.5 eV, and can pull its centre too, which comes out at −2.52 eV, so neither is given as a value.", "The highest energy at which K 3p holds most of the states is −13.38 eV, and the next band begins 3.30 eV above that."]}, "run_times": {"this_property": ["Our DFT code, r²SCAN+rVV10 single point with density of states (11 atoms, 75 k-points, 700-point k-mesh for the density of states): 56 s on 16 vCPUs (Intel Xeon)."]}}